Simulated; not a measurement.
{"formula": "La4NiAu", "space_group": "P2_1/m", "property": "electric field gradients and quadrupole couplings", "method": {"name": "r²SCAN", "program": "our DFT code", "known_error": "These runs use our DFT code's usual PAW data, as the ground state did."}, "notes": ["The gradients are for atoms at rest. Vzz is the tensor's principal value of largest size. A coupling is the size of eQVzz/h, for the isotope's tabulated quadrupole moment Q (Stone, IAEA, INDC(NDS)-0833, 2021). A site's number counts its element's sites in the structure's order.", "Spin–orbit coupling is left out, which can move the gradients at and beside Au. In our tests it moved some heavy elements' by next to nothing, and Bi's in Bi₂Se₃ by over half.", "At La1, La2, La3 and Ni, a coarser mesh of k-points may change the gradient by up to a quarter, or by 0.04 × 10²¹ V/m² where it is small.", "The gradients are those of the magnetic state, whose order, uneven filling of the orbitals or slight distortion can give a site a gradient or an asymmetry that the structure's symmetry forbids. Where it makes a site's atoms differ, the largest is given. An NQR line leaves out the hyperfine field of that order, which would split it."], "caution": "The crystal's structure or ground state is in some doubt; see the notes after the results.", "structure": {"cell": {"a": 6.497, "b": 7.279, "c": 8.049, "beta": 108.28}, "sites": [["La", "2e", 0.0608, 0.25, 0.4108], ["La", "2e", 0.0684, 0.25, 0.8744], ["La", "4f", 0.4871, 0.004, 0.2672], ["Ni", "2e", 0.7149, 0.25, 0.5553], ["Au", "2e", 0.7153, 0.25, 0.0546]], "relaxed_in": "r²SCAN", "starting_structure": "a calculated one from the Alexandria database"}, "values": {"sites": {"La1": {"Vzz_1e21_V_per_m2": 4.11, "asymmetry": 0.36, "isotope": "139La", "quadrupole_coupling_size_MHz": 20.5, "highest_NQR_line_MHz": 4.33}, "La2": {"Vzz_1e21_V_per_m2": 4.72, "asymmetry": 0.25, "isotope": "139La", "quadrupole_coupling_size_MHz": 23.5, "highest_NQR_line_MHz": 5.01}, "La3": {"Vzz_1e21_V_per_m2": 12.1, "asymmetry": 0.07, "isotope": "139La", "quadrupole_coupling_size_MHz": 60.5, "highest_NQR_line_MHz": 13.0}, "Ni": {"Vzz_1e21_V_per_m2": 6.5, "asymmetry": 0.42, "isotope": "61Ni", "quadrupole_coupling_size_MHz": 25.5, "highest_NQR_line_MHz": 13.1}, "Au": {"Vzz_1e21_V_per_m2": 24.6, "asymmetry": 0.57, "Vzz_axis": "along c", "isotope": "197Au", "quadrupole_coupling_size_MHz": 326, "highest_NQR_line_MHz": 172}}}, "ground_state": {"method": "r²SCAN", "program": "our DFT code", "energy_above_hull_meV_per_atom": 30, "magnetic_order": "antiferromagnetic"}, "notes_on_the_results": {"notes": ["The gradient at Au is less sure than the known error says. Those of linear gold(I) were 11 to 38% too small, and those of square-planar gold(III) up to 1.9 mm/s off, most of all where the measured one is near zero.", "The gradient at Ni is less sure than the known error says. In our repeats of gradients over 0.3 × 10²¹ V/m² that passed our other checks, our DFT code's and VASP's sizes differed by over a quarter at 17 of 48 sites of Ni, against 4% of the sites of most other elements.", "The remaining notes are on the crystal's structure and ground state.", "DFT often gives a metal weak moments that the real one lacks, so this one's may not be real."]}, "run_times": {"this_property": ["Our DFT code, r²SCAN single point with electric field gradients (12 atoms, 540 k-points, spin-polarised): 5.8 min on 16 vCPUs (Intel Xeon).", "Our DFT code, r²SCAN single point with electric field gradients on a coarser k-mesh as a check (12 atoms, 252 k-points, spin-polarised): 6.4 min on 16 vCPUs (Intel Xeon).", "Together these used 3.3 vCPU-hours."]}}